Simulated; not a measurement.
{"formula": "Ag3AsS4", "space_group": "P-43n", "property": "lattice thermal conductivity", "of": {"temperature_K": 300}, "method": {"name": "harmonic phonons by finite displacements in r²SCAN", "program": "Our DFT code for the forces and phonopy 4.13 for the interpolation, with our own scripts for the force constants and sums", "known_error": "In our tests of r²SCAN, 11 of 136 crystals with a measured structure had an imaginary mode, and in 7 crystals whose lowest mode was at 20i to 73i cm⁻¹, VASP's lay within 9 cm⁻¹ of it."}, "notes": ["The remaining notes are on the crystal's structure and ground state.", "r²SCAN puts Cu's and Ag's filled d levels too high, so such a compound's gap is typically 0.6 to 1.1 eV too narrow, and can close."], "caution": "Some of these results are doubtful; see the notes after them.", "values": {"conductivity_W_per_m_K": null}, "structure": {"cell": {"a": 7.022}, "sites": [["Ag", "6c", 0.25, 0.5, 0], ["As", "2a", 0, 0, 0], ["S", "8e", 0.18, 0.18, 0.18]], "relaxed_in": "r²SCAN", "starting_structure": "a calculated one from the Open Quantum Materials Database"}, "ground_state": {"method": "r²SCAN", "program": "our DFT code", "energy_above_hull_meV_per_atom": 34, "magnetic_order": "none"}, "notes_on_the_results": {"notes": ["No conductivity was calculated, since the Boltzmann equation needs every phonon to be real.", "There are imaginary modes at 3 of the 4 wavevectors that were calculated. The lowest calculated mode is 15i cm⁻¹ at Γ. It has 100% of its kinetic energy on Ag. Ag moves furthest. So the crystal would probably distort at 0 K, unless zero-point motion prevents it. Heat can make such a structure stable, which harmonic phonons can't show.", "The remaining notes are on the crystal's structure and ground state.", "The crystal lies 34 meV per atom above another structure of this formula, a measured one (COD 1509825) in space group Pmn2_1."]}, "run_times": {"this_property": ["Our DFT code, r²SCAN single point (16 atoms, 6×6×6 k-mesh): 39 s on 4 vCPUs (AMD EPYC).", "Our DFT code, r²SCAN single point, 22 runs: from 30 s (16 atoms, 6×6×6 k-mesh) to 96 s (32 atoms, 108 k-points) on 16 vCPUs (AMD EPYC), summing to 27 min.", "Our DFT code, r²SCAN DFPT permittivity and Born charges with their ground state (16 atoms, 108 k-points, further k-points of its own for the field's response): 25 s on 16 vCPUs (AMD EPYC).", "phonopy, phonon spectrum and thermal properties from given force constants (16 atoms): 3 s on 4 vCPUs (AMD EPYC).", "phonopy, phonon density of states from given force constants (16 atoms): 2 s on 4 vCPUs (AMD EPYC).", "Together these used 7.3 vCPU-hours."]}}